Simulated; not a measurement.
{"formula": "PdAgAuAl", "space_group": "P4mm", "property": "electric field gradients and quadrupole couplings", "method": {"name": "r²SCAN", "program": "our DFT code", "known_error": "These runs use's own PAW data, which differ from the ground state's."}, "notes": ["The gradients are for atoms at rest. Vzz is the tensor's principal value of largest size. A coupling is the size of eQVzz/h, for the isotope's tabulated quadrupole moment Q (Stone, IAEA, INDC(NDS)-0833, 2021).", "Spin–orbit coupling is left out, which can move the gradients at and beside Au. In our tests it moved some heavy elements' by next to nothing, and Bi's in Bi₂Se₃ by over half."], "caution": "Some of these results are doubtful; see the notes after them.", "structure": {"cell": {"a": 3.001, "c": 7.052}, "sites": [["Pd", "1a", 0, 0, 0], ["Ag", "1b", 0.5, 0.5, 0.2765], ["Au", "1a", 0, 0, 0.564], ["Al", "1b", 0.5, 0.5, 0.8009]], "relaxed_in": "r²SCAN", "starting_structure": "a calculated one from the Alexandria database"}, "values": {"sites": {"Pd": {"Vzz_1e21_V_per_m2": 2.22, "asymmetry": 0.0, "isotope": "105Pd", "quadrupole_coupling_size_MHz": 35.4, "highest_NQR_line_MHz": 10.6}, "Ag": {"Vzz_1e21_V_per_m2": -1.73, "asymmetry": 0.0}, "Au": {"Vzz_1e21_V_per_m2": -0.03}, "Al": {"Vzz_1e21_V_per_m2": 0.11, "asymmetry": 0.0, "isotope": "27Al", "quadrupole_coupling_size_MHz": 0.405, "highest_NQR_line_MHz": 0.122}}}, "ground_state": {"method": "r²SCAN", "program": "our DFT code", "energy_above_hull_meV_per_atom": 60, "magnetic_order": "none"}, "notes_on_the_results": {"notes": ["At Au, a coarser mesh of k-points changes the gradient by 113%.", "By Löwdin's projections in our DFT code, Au's d orbitals hold 9.67 electrons, and dxy + dx²−y² − (dxz + dyz)/2 − dz² is −0.01, with z along the axis of Vzz. These counts move charge from anions to cations, so they compare only between sites with like neighbours, and to about 0.03 electron. A positive imbalance makes Vzz more positive, but uneven p orbitals, which aren't counted, often outweigh it.", "The gradient at Pd is what is left of large parts that cancel. In our repeats of gradients over 0.3 × 10²¹ V/m² that passed our other checks, our DFT code's and VASP's sizes differed by over a quarter at 3 of 36 sites of Pd.", "The gradient at Au is less sure than the known error says. Those of linear gold(I) were 11 to 38% too small, and those of square-planar gold(III) up to 1.9 mm/s off, most of all where the measured one is near zero.", "At Pd, Ag and Al, a coarser mesh of k-points may change the gradient by up to a quarter, or by 0.04 × 10²¹ V/m² where it is small.", "At Au the asymmetry comes out as 0.00, with Vzz along c, and 197Au's coupling and highest NQR line as 0.414 and 0.207 MHz. Only Vzz is given as a value, and it shows only that the gradient is near zero, since in a metal so small a one may be mostly the k-mesh's noise."]}, "run_times": {"this_property": ["Our DFT code, r²SCAN single point with electric field gradients (4 atoms, 14,872 k-points): 2.6 min on 4 vCPUs (Intel Xeon).", "Our DFT code, r²SCAN single point with electric field gradients on a coarser k-mesh as a check (4 atoms, 5,776 k-points): 35 s on 4 vCPUs (Intel Xeon).", "Our DFT code, r²SCAN single point (4 atoms, 3,388 k-points): 24 s on 4 vCPUs (AMD EPYC).", "Together these used 14 vCPU-minutes."]}}